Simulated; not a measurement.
{"series": "Ions by the loss of OAc from Co(OAc)ₙ, in the gas", "what_changes": "the number of OAc ligands, n", "about": "These values are gathered from the members' own records, and the series may have further members that aren't given here. A pair of members is compared in the methods that have both. The methods disagree on it if two put it in opposite orders, each by more than any stated margin, and it's otherwise too close to tell if one is within that margin. Signs are counted likewise. A percentage is null where the mean size is within the margin. Agreement between methods doesn't show that they're right.", "quantities": [{"quantity": "the threshold at 0 K of dissociative attachment, with the electron on what is lost, in eV", "methods_and_checks": ["A threshold is the least energy that an electron has to bring for the parts at rest, with no barrier or resonance calculated, and a negative one means that the step gives out energy. Single points in PySCF, in a triple-zeta basis with diffuse functions (quadruple zeta for CCSD(T)), on ωB97X-D3(BJ) structures, with a shared spin–orbit shift and, unless the value is vertical, zero-point energy. A member may never have been made. Each ion has the lowest form that any start reached. Other isomers weren't searched for, and may lie lower. Thresholds of attachment aren't checked against measurements."], "members": [{"member": "e⁻ + Co(OAc) → Co + OAc⁻", "note": "In the reference determinant of CCSD(T), Co(OAc) is a mixture of spins (⟨S²⟩ is 2.88, against 2.00 for a pure triplet), which makes CCSD(T) and B2GP-PLYP-D3(BJ) less sure. In B2GP-PLYP-D3(BJ), Co(OAc) slid away from the electronic state that it started in.", "ωB97M-V": 0.87, "PBE0-D3(BJ)": 0.6, "r²SCAN-D4": 0.66, "B2GP-PLYP-D3(BJ)": 0.13, "CCSD(T)": 0.78}, {"member": "e⁻ + Co(OAc)2 → Co(OAc) + OAc⁻", "note": "In the reference determinant of B2GP-PLYP-D3(BJ), Co(OAc) is a mixture of spins (⟨S²⟩ is 2.97, against 2.00 for a pure triplet), which makes B2GP-PLYP-D3(BJ) less sure. In B2GP-PLYP-D3(BJ), Co(OAc) slid away from the electronic state that it started in.", "ωB97M-V": 1.65, "PBE0-D3(BJ)": 1.72, "r²SCAN-D4": 1.72, "B2GP-PLYP-D3(BJ)": 2.02}, {"member": "e⁻ + Co(OAc)3 → Co(OAc)2 + OAc⁻", "ωB97M-V": -1.01, "PBE0-D3(BJ)": -1.12, "r²SCAN-D4": -0.2, "B2GP-PLYP-D3(BJ)": -1.32}], "agreement": {"margin": 0.05, "all methods": {"on_each_member's_sign": {"agree": 3, "disagree": 0}, "on_each_pair's_order": {"agree": 3, "disagree": 0}}, "PBE0-D3(BJ) against ωB97M-V": {"on_each_member's_sign": {"agree": 3, "disagree": 0}, "on_each_pair's_order": {"agree": 3, "disagree": 0}, "mean_difference": -0.103, "mean_absolute_difference_as_percent_of_the_mean_size": 12.7, "mean_absolute_difference_in_changes_between_members_as_percent_of_their_mean_size": 12.8}, "r²SCAN-D4 against ωB97M-V": {"on_each_member's_sign": {"agree": 3, "disagree": 0}, "on_each_pair's_order": {"agree": 3, "disagree": 0}, "mean_difference": 0.223, "mean_absolute_difference_as_percent_of_the_mean_size": 30.9, "mean_absolute_difference_in_changes_between_members_as_percent_of_their_mean_size": 38.3}, "B2GP-PLYP-D3(BJ) against ωB97M-V": {"on_each_member's_sign": {"agree": 3, "disagree": 0}, "on_each_pair's_order": {"agree": 3, "disagree": 0}, "mean_difference": -0.227, "mean_absolute_difference_as_percent_of_the_mean_size": 40.2, "mean_absolute_difference_in_changes_between_members_as_percent_of_their_mean_size": 41.7}}}, {"quantity": "the threshold at 0 K of dissociative ionisation, in eV", "methods_and_checks": ["A threshold is the least energy that an electron has to bring for the parts at rest, with no barrier or resonance calculated, and a negative one means that the step gives out energy. Single points in PySCF, in a triple-zeta basis with diffuse functions (quadruple zeta for CCSD(T)), on ωB97X-D3(BJ) structures, with a shared spin–orbit shift and, unless the value is vertical, zero-point energy. A member may never have been made. Each ion has the lowest form that any start reached. Other isomers weren't searched for, and may lie lower. The check that follows covers only the members that are marked as within it. On 16 measured thresholds of dissociative ionisation (of halomethanes, three hydrides and three carbonyls), ωB97M-V is off by a mean of 0.25 eV (2.1%), which passes the limit of 3% that was set beforehand, as do its trends."], "members": [{"member": "e⁻ + Co(OAc) → Co⁺ + OAc + 2 e⁻", "note": "In the reference determinant of CCSD(T), Co(OAc) is a mixture of spins (⟨S²⟩ is 2.88, against 2.00 for a pure triplet), which makes CCSD(T) and B2GP-PLYP-D3(BJ) less sure. In B2GP-PLYP-D3(BJ), Co(OAc) slid away from the electronic state that it started in.", "ωB97M-V": 11.35, "PBE0-D3(BJ)": 11.23, "r²SCAN-D4": 11.51, "B2GP-PLYP-D3(BJ)": 10.71, "CCSD(T)": 11.42}, {"member": "e⁻ + Co(OAc)2 → Co(OAc)⁺ + OAc + 2 e⁻", "ωB97M-V": 12.18, "PBE0-D3(BJ)": 11.88, "r²SCAN-D4": 11.82, "B2GP-PLYP-D3(BJ)": 12.13}, {"member": "e⁻ + Co(OAc)3 → Co(OAc)2⁺ + OAc + 2 e⁻", "note": "ωB97M-V lies 0.37 eV outside the other functionals' range for this value, so the main value is unsure. In smaller compounds of transition metals where it did so, CCSD(T) usually lay towards the others. In B2GP-PLYP-D3(BJ), Co(OAc)2⁺ slid away from the electronic state that it started in.", "ωB97M-V": 11.07, "PBE0-D3(BJ)": 10.44, "r²SCAN-D4": 10.62, "B2GP-PLYP-D3(BJ)": 10.7}], "agreement": {"margin": 0.05, "all methods": {"on_each_member's_sign": {"agree": 3, "disagree": 0}, "on_each_pair's_order": {"agree": 2, "disagree": 0, "too_close_to_tell": 1}}, "PBE0-D3(BJ) against ωB97M-V": {"on_each_member's_sign": {"agree": 3, "disagree": 0}, "on_each_pair's_order": {"agree": 3, "disagree": 0}, "mean_difference": -0.35, "mean_absolute_difference_as_percent_of_the_mean_size": 3.0, "mean_absolute_difference_in_changes_between_members_as_percent_of_their_mean_size": 45.9}, "r²SCAN-D4 against ωB97M-V": {"on_each_member's_sign": {"agree": 3, "disagree": 0}, "on_each_pair's_order": {"agree": 3, "disagree": 0}, "mean_difference": -0.217, "mean_absolute_difference_as_percent_of_the_mean_size": 2.8, "mean_absolute_difference_in_changes_between_members_as_percent_of_their_mean_size": 55.0}, "B2GP-PLYP-D3(BJ) against ωB97M-V": {"on_each_member's_sign": {"agree": 3, "disagree": 0}, "on_each_pair's_order": {"agree": 2, "disagree": 0, "too_close_to_tell": 1}, "mean_difference": -0.353, "mean_absolute_difference_as_percent_of_the_mean_size": 3.1, "mean_absolute_difference_in_changes_between_members_as_percent_of_their_mean_size": 53.2}}}, {"quantity": "the threshold at 0 K of dissociative attachment, with the electron on what remains, in eV", "methods_and_checks": ["A threshold is the least energy that an electron has to bring for the parts at rest, with no barrier or resonance calculated, and a negative one means that the step gives out energy. Single points in PySCF, in a triple-zeta basis with diffuse functions (quadruple zeta for CCSD(T)), on ωB97X-D3(BJ) structures, with a shared spin–orbit shift and, unless the value is vertical, zero-point energy. A member may never have been made. Each ion has the lowest form that any start reached. Other isomers weren't searched for, and may lie lower. Thresholds of attachment aren't checked against measurements."], "members": [{"member": "e⁻ + Co(OAc) → Co⁻ + OAc", "note": "In the reference determinant of CCSD(T), Co(OAc) is a mixture of spins (⟨S²⟩ is 2.88, against 2.00 for a pure triplet), which makes CCSD(T) and B2GP-PLYP-D3(BJ) less sure. In B2GP-PLYP-D3(BJ), Co(OAc) slid away from the electronic state that it started in.", "ωB97M-V": 3.1, "PBE0-D3(BJ)": 2.74, "r²SCAN-D4": 2.62, "B2GP-PLYP-D3(BJ)": 2.43, "CCSD(T)": 2.96}, {"member": "e⁻ + Co(OAc)2 → Co(OAc)⁻ (rearranged) + OAc", "note": "Co(OAc)⁻ has 1 stretched or broken Co–O bond (3.17 Å). So this value isn't comparable with an intact ion's.", "ωB97M-V": 3.8, "PBE0-D3(BJ)": 3.54, "r²SCAN-D4": 3.36, "B2GP-PLYP-D3(BJ)": 3.78}, {"member": "e⁻ + Co(OAc)3 → Co(OAc)2⁻ (rearranged) + OAc", "note": "Co(OAc)2⁻ has 2 stretched or broken Co–O bonds (2.91 Å). So this value isn't comparable with an intact ion's. In the reference determinant of B2GP-PLYP-D3(BJ), Co(OAc)2⁻ is a mixture of spins (⟨S²⟩ is 2.39, against 2.00 for a pure triplet), which makes B2GP-PLYP-D3(BJ) less sure.", "ωB97M-V": 1.18, "PBE0-D3(BJ)": 0.9, "r²SCAN-D4": 1.53, "B2GP-PLYP-D3(BJ)": 0.85}], "agreement": {"margin": 0.05, "all methods": {"on_each_member's_sign": {"agree": 3, "disagree": 0}, "on_each_pair's_order": {"agree": 3, "disagree": 0}}, "PBE0-D3(BJ) against ωB97M-V": {"on_each_member's_sign": {"agree": 3, "disagree": 0}, "on_each_pair's_order": {"agree": 3, "disagree": 0}, "mean_difference": -0.3, "mean_absolute_difference_as_percent_of_the_mean_size": 11.1, "mean_absolute_difference_in_changes_between_members_as_percent_of_their_mean_size": 3.8}, "r²SCAN-D4 against ωB97M-V": {"on_each_member's_sign": {"agree": 3, "disagree": 0}, "on_each_pair's_order": {"agree": 3, "disagree": 0}, "mean_difference": -0.19, "mean_absolute_difference_as_percent_of_the_mean_size": 15.7, "mean_absolute_difference_in_changes_between_members_as_percent_of_their_mean_size": 31.7}, "B2GP-PLYP-D3(BJ) against ωB97M-V": {"on_each_member's_sign": {"agree": 3, "disagree": 0}, "on_each_pair's_order": {"agree": 3, "disagree": 0}, "mean_difference": -0.34, "mean_absolute_difference_as_percent_of_the_mean_size": 12.6, "mean_absolute_difference_in_changes_between_members_as_percent_of_their_mean_size": 24.8}}}]}